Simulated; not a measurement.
{"formula": "Y5PdSe4", "space_group": "C2/m", "property": "orbital make-up of the electronic states", "method": {"name": "r²SCAN, with Löwdin's projections of the states", "program": "our DFT code", "known_error": "In our tests on 61 crystals, our DFT code and VASP agreed within 0.05 eV on a centre and 1 point on a share nine times in ten, but another choice of orbitals often changes a share by 10 to 60% of itself, and typically moves a centre by 0.1 eV, or by 0.3 for an early metal's d and 0.7 for a metal's p."}, "notes": ["Our DFT code projects the states on free atoms' orbitals, made orthogonal by Löwdin's method, and our own script averages over energy, so counts and shares are approximate.", "A shell's centre is the mean energy of the middle 80% of its filled states, over all its element's atoms, and its marks are the means around their 10% and 90% points. Its count includes its share of the bonds, so a formally empty shell has one too.", "Energies are from the Fermi level, and states are counted down to −12 eV, or −17 for Y 4d and Se 4p. A shell may have gaps between its marks, so its centre is a mean and needn't be a level. Weight in a distant band can pull a mark far out, and the centre too.", "Densities of states are of both spins, and are converged to about 5%, except beside narrow peaks and in dips. Those at the Fermi level are averaged over about 0.1 eV, so beside a steep edge they take in its tail.", "The rest of the states lies in shells that aren't named, such as most elements' outer s, or in no orbital, as between the atoms. Most metals' empty p shells aren't projected on, so their neighbours' counts and shares take in part of that weight.", "The d shell of Y is wide enough to take in part of the neighbours' states, so its weight in the filled states and at the Fermi level can be too high.", "These states are calculated without spin–orbit coupling, which would split Se 4p."], "structure": {"cell": {"a": 13.757, "b": 4.018, "c": 10.121, "beta": 119.97}, "sites": [["Y", "2a", 0, 0, 0], ["Y", "4i", 0.1957, 0, 0.7922], ["Y", "4i", 0.407, 0, 0.5958], ["Pd", "2c", 0, 0, 0.5], ["Se", "4i", 0.1963, 0, 0.2993], ["Se", "4i", 0.3957, 0, 0.0912]], "relaxed_in": "r²SCAN", "starting_structure": "a calculated one from the Alexandria database"}, "values": {"filled_shells": {"Y 4d": {"electrons_per_atom": 2.1, "centre_eV": null, "lower_mark_eV": null, "upper_mark_eV": -0.3}, "Pd 4d": {"electrons_per_atom": 9.2, "centre_eV": -3.62, "lower_mark_eV": -4.2, "upper_mark_eV": -3.3}, "Se 4p": {"electrons_per_atom": 4.6, "centre_eV": -4.92, "lower_mark_eV": -6.0, "upper_mark_eV": -3.8}}, "states_at_the_fermi_level_per_eV_per_atom": 0.5, "mean_states_per_eV_per_atom_in_ranges_from_the_fermi_level": {"−1.5 to 0 eV": 0.33, "−0.3 to 0 eV": 0.48, "0 to 0.3 eV": 0.45, "0 to 1.5 eV": 0.55}, "shares_at_the_fermi_level_percent": {"Y 4d": 76, "Se 4p": 6, "Pd 4d": 2, "the rest": 16}, "states_at_the_fermi_level_per_eV_per_atom_of_its_element": {"Y 4d": 0.77, "Pd 4d": 0.091, "Se 4p": 0.076}}, "ground_state": {"method": "r²SCAN", "program": "our DFT code", "energy_above_hull_meV_per_atom": 16, "magnetic_order": "none"}, "notes_on_the_results": {"notes": ["Part of Y 4d lies far down, among the s bands, which pull its lower mark down to −9.2 eV, and can pull its centre too, which comes out at −3.19 eV, so neither is given as a value.", "Within 1.5 eV of the Fermi level the density of states, per eV and atom and averaged over about 0.1 eV, is highest (0.77) at +1.40 eV. Unaveraged, it is under 0.002, as in a gap or a very light band, from about −2.23 to −1.38 eV."]}, "run_times": {"this_property": ["Our DFT code, r²SCAN single point with density of states (10 atoms, 10×10×10 k-mesh, 18×18×18 k-mesh for the density of states): 2.6 min on 16 vCPUs (AMD EPYC)."]}}